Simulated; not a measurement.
{"material": "amorphous SiO₂/largely crystalline HfO₂ with an oxide layer of 75% Ba and 25% Nb", "family": "dipole layers between amorphous silica and largely crystalline hafnia", "design": {"dopant": "Nb", "codopant": "Ba", "share": 75}, "added_cations_1e14_per_cm2": {"Ba": 5.44, "Nb": 1.81}, "method": "Learned potentials made this structure. NEP89 quenched the two films, and PET-MAD relaxed them, and then, with every mass set to 25 u, melted the middle of the stack at 5000 K, held it at 3200 K for 4.5 ps, cooled it to 1400 K in 9 ps and then to 100 K, and relaxed it. r²SCAN at 500 eV (PAW, Γ point, dipole correction) then relaxed it for up to 12 steps, towards 0.12 eV/Å. Atoms tagged 0 stayed where the potentials put them, and those tagged 2 moved as one body. The undoped stacks' and crystalline oxides' values were calculated beforehand in the DFT code, with the same PAW files. A threshold shift is the vacuum step of a blank, which is the same stack with a layer of HfO₂, less this stack's.", "check_against_measurements": "This method missed its check: for six elements, differences between mean shifts were 0.32 V off, where 0.25 was allowed and predicting no change gives 0.44. That supports a large change's direction, and not its size. The other quantities are unchecked. No measured shift was compared for Ba. No measured shift was compared for Nb.", "limits": "There is no silicon channel, gate metal or fixed charge, and the layer was put at the interface by hand. The potentials have no explicit long-range electrostatics. PET-MAD's energies favour large dipoles more than r²SCAN's do, so it probably exaggerates differences between layers. The slab's free faces can set its gap. The melt's height is fixed by an assumed volume for each oxide, which the added thickness mostly repeats.", "note": "This is one small glass. Its step scatters from glass to glass by 0.6 to 1.2 V, depending on the layer, so only the mean of many is a prediction. A state's shares are as the DFT code divides it among the atoms, and another division would give other shares.", "zero_of_the_shifts": "The blank only adds HfO₂ to HfO₂, which should shift nothing, yet its vacuum step lies 0.26 ± 0.05 V from that of the stack with no layer, for an unknown cause. So the zero of these shifts is unsure by about that much, and those from the blank were mostly more negative than the measured ones.", "threshold_shift_of_all_cells_V": {"mean": -1.18, "standard_error": 0.075, "cells": 127, "mean_from_the_stack_with_no_layer": -0.92}, "r2SCAN": {"vacuum_step_hafnia_less_silica_eV": 0.468, "slab_gap_eV": 3.513, "highest_filled_state_shares": {"O": 0.95, "Si": 0.0, "Hf": 0.05, "Nb": 0.0, "Ba": 0.0}, "lowest_empty_state_shares": {"O": 0.45, "Si": 0.06, "Hf": 0.05, "Nb": 0.41, "Ba": 0.03}, "threshold_shift_V": -2.057, "largest_force_left_eV_per_angstrom": 0.113, "dopants": {"Ba": {"effective_coordination_number": 5.22, "oxygen_bond_angstrom": 2.688, "share_of_its_oxygens_on_Si": 0.33, "share_of_its_oxygens_on_Hf": 0.7}, "Nb": {"effective_coordination_number": 5.45, "oxygen_bond_angstrom": 1.983, "share_of_its_oxygens_on_Si": 0.1, "share_of_its_oxygens_on_Hf": 0.8}}, "Si_O_Si_bridges": 44, "oxygens_on_one_Si": 8, "O_O_bonds": 0}, "structure_from_the_learned_potentials": {"cell_angstrom": [10.5, 10.5, 30.0], "elements": "O Si O O Si O O O O O O O Si Si O O Si Si O O Si O O O O O O Si Si O Si Si O Si Si Si O Si O O O Si Si O O O O O Si Si O O Si Si O O O O O O Si O O O O Si O O O O Si O O O O Hf O O Hf O O O O O O O Hf O O O O O O Hf O O O O Hf O O O Hf Hf O O Hf Hf O O O O O O O O Hf O Hf O Hf Hf O Hf O Hf O Hf O Hf Hf O Hf O O Hf O Hf Hf O O Hf O Hf Nb O O Ba O O Nb Ba Ba Ba O O O O Ba O O Ba O", "tags": "1110101000100111000001001001111110110001010111110001001000010100101100101222221122111122212121221122121111222111111212221222212121112121222112111111111111111111111", "positions_angstrom": [[3.592, 5.875, 10.35], [2.475, 6.781, 11.163], [8.719, 3.043, 12.011], [10.174, 3.996, 5.368], [6.153, 8.124, 10.995], [6.128, 1.006, 5.846], [5.289, 1.263, 10.06], [4.032, 7.667, 8.469], [0.287, 7.834, 7.684], [8.171, 8.088, 8.034], [10.056, 6.102, 18.587], [9.475, 1.37, 5.759], [5.433, 10.312, 6.74], [3.559, 4.352, 9.741], [1.027, 6.092, 10.863], [9.646, 8.856, 10.086], [9.619, 8.668, 8.434], [2.504, 10.096, 7.002], [2.319, 4.42, 5.747], [2.261, 8.677, 6.2], [0.765, 8.012, 6.14], [6.771, 6.971, 10.042], [1.303, 0.606, 6.629], [10.314, 9.224, 5.529], [7.173, 9.378, 10.956], [5.412, 8.695, 6.423], [7.575, 3.194, 5.67], [9.319, 4.152, 13.039], [2.022, 4.926, 16.021], [3.907, 2.101, 12.479], [7.88, 7.104, 13.231], [8.001, 1.701, 11.542], [10.149, 4.054, 9.936], [4.936, 7.294, 7.165], [5.026, 2.185, 11.367], [0.833, 4.492, 10.909], [6.409, 2.52, 7.972], [6.594, 1.3, 9.034], [6.242, 6.45, 7.612], [2.181, 3.73, 10.406], [8.523, 5.543, 8.592], [8.741, 9.354, 11.356], [10.264, 0.127, 6.413], [7.923, 1.507, 9.91], [9.445, 3.643, 14.514], [4.808, 3.671, 10.562], [0.382, 4.192, 12.432], [4.646, 6.235, 18.809], [9.132, 2.937, 6.077], [0.816, 5.0, 6.0], [6.099, 10.469, 8.223], [2.268, 8.224, 10.463], [6.217, 2.586, 6.347], [9.75, 4.507, 8.466], [2.848, 6.885, 12.693], [9.269, 3.171, 7.681], [0.504, 5.069, 7.598], [4.152, 6.164, 6.289], [0.719, 6.55, 5.436], [4.722, 8.773, 10.591], [3.755, 4.588, 6.519], [6.398, 7.376, 12.472], [2.544, 9.824, 8.594], [3.454, 4.271, 8.083], [8.941, 0.378, 11.957], [7.463, 6.754, 8.605], [0.317, 9.076, 19.116], [6.497, 1.948, 12.14], [3.888, 0.28, 6.599], [4.923, 3.544, 6.021], [3.438, 8.75, 9.498], [9.679, 10.195, 7.876], [9.236, 0.508, 21.084], [2.806, 2.393, 22.612], [0.081, 2.385, 22.806], [4.21, 7.634, 23.102], [2.839, 0.636, 24.563], [8.09, 0.637, 24.563], [5.031, 2.499, 19.856], [0.81, 6.036, 16.085], [0.074, 5.881, 22.811], [8.084, 4.136, 24.578], [6.971, 3.005, 19.956], [4.296, 4.237, 20.898], [5.14, 3.554, 18.049], [7.075, 5.896, 17.443], [9.457, 4.132, 23.102], [2.834, 4.133, 24.572], [0.4, 0.63, 24.622], [2.382, 8.214, 16.5], [2.798, 5.879, 22.615], [9.237, 7.501, 20.947], [8.048, 5.879, 22.616], [0.577, 7.598, 17.664], [8.057, 2.395, 22.616], [0.081, 9.38, 22.803], [4.477, 0.748, 20.969], [8.378, 8.469, 18.118], [1.548, 2.384, 24.194], [8.087, 7.632, 24.567], [5.784, 4.136, 15.474], [5.646, 7.639, 24.632], [6.987, 7.988, 16.649], [8.765, 2.216, 20.225], [9.359, 4.187, 20.961], [1.481, 0.514, 20.89], [4.21, 4.136, 23.102], [6.799, 2.387, 24.199], [5.327, 9.384, 22.81], [1.391, 3.674, 16.872], [0.119, 2.446, 19.316], [4.043, 7.736, 20.996], [1.409, 7.248, 20.962], [1.594, 4.59, 20.506], [2.912, 1.36, 16.169], [0.396, 7.633, 24.627], [9.153, 10.214, 17.081], [5.65, 0.636, 24.624], [9.462, 7.63, 23.099], [5.643, 4.136, 24.631], [1.972, 9.142, 20.526], [4.216, 0.638, 23.098], [2.835, 7.632, 24.569], [6.794, 5.885, 24.202], [5.332, 2.388, 22.809], [1.652, 2.45, 20.676], [5.324, 5.887, 22.816], [8.679, 9.28, 20.088], [2.805, 9.383, 22.614], [3.158, 5.998, 20.37], [5.127, 9.782, 19.669], [2.905, 2.269, 19.175], [1.547, 9.38, 24.194], [5.538, 0.916, 18.666], [8.057, 9.383, 22.615], [10.494, 5.857, 20.489], [0.393, 4.131, 24.628], [9.467, 0.632, 23.097], [6.797, 9.384, 24.196], [10.484, 1.158, 16.643], [6.772, 8.877, 20.24], [1.543, 5.88, 24.198], [2.422, 4.444, 14.544], [1.653, 1.851, 17.526], [5.383, 5.07, 16.996], [7.72, 7.274, 14.802], [2.26, 6.857, 18.65], [5.452, 1.386, 16.232], [8.543, 5.627, 12.866], [10.239, 8.726, 16.228], [3.785, 7.626, 17.548], [4.599, 5.093, 13.35], [6.839, 5.982, 20.316], [1.696, 2.13, 13.955], [3.385, 5.518, 16.695], [8.932, 8.24, 12.566], [8.496, 0.642, 18.768], [5.155, 7.039, 16.15], [9.23, 4.237, 16.894], [7.48, 9.929, 16.059], [3.253, 9.264, 18.97], [0.899, 7.724, 14.163], [5.398, 8.833, 17.74]]}, "structure_after_r2SCAN": {"cell_angstrom": [10.5, 10.5, 30.0], "elements": "O Si O O Si O O O O O O O Si Si O O Si Si O O Si O O O O O O Si Si O Si Si O Si Si Si O Si O O O Si Si O O O O O Si Si O O Si Si O O O O O O Si O O O O Si O O O O Si O O O O Hf O O Hf O O O O O O O Hf O O O O O O Hf O O O O Hf O O O Hf Hf O O Hf Hf O O O O O O O O Hf O Hf O Hf Hf O Hf O Hf O Hf O Hf Hf O Hf O O Hf O Hf Hf O O Hf O Hf Nb O O Ba O O Nb Ba Ba Ba O O O O Ba O O Ba O", "tags": "1110101000100111000001001001111110110001010111110001001000010100101100101222221122111122212121221122121111222111111212221222212121112121222112111111111111111111111", "positions_angstrom": [[3.629, 5.857, 10.32], [2.548, 6.759, 11.172], [8.719, 3.01, 11.941], [10.174, 3.996, 5.368], [6.165, 8.131, 10.991], [6.128, 1.006, 5.846], [5.286, 1.248, 10.031], [4.032, 7.667, 8.469], [0.287, 7.834, 7.684], [8.171, 8.088, 8.034], [10.35, 5.795, 18.482], [9.475, 1.37, 5.759], [5.433, 10.312, 6.74], [3.584, 4.328, 9.747], [1.089, 6.06, 10.958], [9.682, 8.856, 10.066], [9.619, 8.668, 8.434], [2.504, 10.096, 7.002], [2.319, 4.42, 5.747], [2.261, 8.677, 6.2], [0.765, 8.012, 6.14], [6.768, 6.97, 10.034], [1.303, 0.606, 6.629], [10.314, 9.224, 5.529], [7.198, 9.37, 10.91], [5.412, 8.695, 6.423], [7.575, 3.194, 5.67], [9.315, 4.109, 12.976], [2.196, 4.723, 15.893], [3.89, 1.972, 12.423], [7.954, 7.027, 13.114], [8.006, 1.662, 11.52], [10.181, 4.086, 9.928], [4.936, 7.294, 7.165], [5.028, 2.142, 11.357], [0.869, 4.462, 10.928], [6.409, 2.52, 7.972], [6.594, 1.3, 9.034], [6.242, 6.45, 7.612], [2.204, 3.71, 10.391], [8.523, 5.543, 8.592], [8.762, 9.337, 11.328], [10.264, 0.127, 6.413], [7.933, 1.473, 9.887], [9.365, 3.654, 14.467], [4.823, 3.637, 10.565], [0.39, 4.098, 12.419], [4.914, 5.838, 18.6], [9.132, 2.937, 6.077], [0.816, 5.0, 6.0], [6.099, 10.469, 8.223], [2.286, 8.187, 10.447], [6.217, 2.586, 6.347], [9.75, 4.507, 8.466], [2.986, 6.918, 12.674], [9.269, 3.171, 7.681], [0.504, 5.069, 7.598], [4.152, 6.164, 6.289], [0.719, 6.55, 5.436], [4.737, 8.79, 10.58], [3.755, 4.588, 6.519], [6.442, 7.385, 12.459], [2.544, 9.824, 8.594], [3.454, 4.271, 8.083], [8.95, 0.351, 11.94], [7.463, 6.754, 8.605], [0.678, 8.751, 19.095], [6.502, 1.884, 12.114], [3.888, 0.28, 6.599], [4.923, 3.544, 6.021], [3.444, 8.749, 9.502], [9.679, 10.195, 7.876], [9.658, 0.143, 20.937], [3.263, 2.009, 22.456], [0.537, 2.001, 22.651], [4.667, 7.25, 22.946], [3.295, 0.252, 24.407], [8.547, 0.253, 24.407], [5.434, 2.146, 19.642], [0.999, 5.834, 16.017], [0.531, 5.497, 22.655], [8.541, 3.752, 24.422], [7.371, 2.66, 19.75], [4.69, 3.855, 20.724], [5.487, 3.214, 17.862], [7.353, 5.614, 17.286], [9.914, 3.748, 22.946], [3.291, 3.749, 24.416], [0.856, 0.246, 24.466], [2.688, 7.945, 16.342], [3.254, 5.495, 22.459], [9.64, 7.149, 20.808], [8.504, 5.495, 22.461], [0.817, 7.352, 17.57], [8.514, 2.011, 22.46], [0.538, 8.996, 22.647], [4.915, 0.412, 20.804], [8.822, 8.154, 17.906], [2.005, 2.0, 24.038], [8.544, 7.248, 24.412], [5.945, 3.869, 15.307], [6.102, 7.255, 24.476], [7.259, 7.698, 16.563], [9.152, 1.866, 20.123], [9.782, 3.814, 20.801], [1.894, 0.178, 20.823], [4.667, 3.752, 22.946], [7.256, 2.003, 24.043], [5.784, 9.0, 22.654], [1.611, 3.463, 16.75], [0.525, 2.052, 19.205], [4.554, 7.288, 20.839], [1.828, 6.876, 20.85], [1.98, 4.229, 20.326], [3.042, 1.119, 15.989], [0.852, 7.249, 24.471], [9.388, 10.007, 16.9], [6.107, 0.252, 24.468], [9.919, 7.246, 22.943], [6.1, 3.752, 24.475], [2.316, 8.801, 20.445], [4.673, 0.253, 22.942], [3.292, 7.248, 24.413], [7.251, 5.501, 24.046], [5.788, 2.004, 22.653], [2.104, 2.094, 20.548], [5.78, 5.503, 22.66], [9.1, 8.942, 19.959], [3.262, 8.999, 22.458], [3.534, 5.629, 20.22], [5.506, 9.437, 19.516], [3.255, 1.906, 18.969], [2.004, 8.996, 24.038], [5.871, 0.554, 18.447], [8.514, 8.999, 22.459], [10.883, 5.501, 20.349], [0.85, 3.747, 24.472], [9.924, 0.248, 22.941], [7.254, 9.0, 24.04], [10.623, 1.063, 16.479], [7.178, 8.537, 20.026], [2.0, 5.496, 24.042], [2.465, 4.294, 14.371], [1.849, 1.636, 17.405], [5.644, 4.79, 16.868], [7.953, 7.093, 14.69], [2.525, 6.549, 18.493], [5.586, 1.138, 16.011], [8.576, 5.573, 12.644], [10.644, 8.628, 16.122], [4.028, 7.327, 17.401], [4.693, 5.11, 13.448], [7.169, 5.731, 20.209], [1.733, 1.959, 13.898], [3.626, 5.239, 16.471], [8.97, 8.198, 12.486], [8.842, 0.318, 18.658], [5.426, 6.748, 15.979], [9.443, 3.91, 16.917], [7.703, 9.656, 15.942], [3.604, 8.892, 18.897], [0.877, 7.415, 14.067], [5.701, 8.464, 17.64]]}, "run_times": ["melt and quench of 2 cells with the learned potential PET-MAD, 64 runs (163 atoms): 2,901 to 10,385 s each on 4 vCPUs (AMD EPYC, Intel Xeon).", "r²SCAN relaxation, 127 runs (163 atoms): 127 to 1,508 s each on 16 vCPUs (AMD EPYC, Intel Xeon).", "HSE06 single point, 4 runs (163 atoms): 476 to 915 s each on 16 vCPUs (AMD EPYC, Intel Xeon)."]}